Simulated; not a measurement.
{"formula": "Rb2TiCl2F4", "space_group": "C2/m", "property": "Bader charges", "method": {"name": "r²SCAN, with Bader's analysis of the density", "program": "our DFT code", "known_error": "In our tests on over 100 crystals, our DFT code's and VASP's mean charges of an element differed by 0.01 e in the median, and by about 0.3 e at most, in perchlorates, where our DFT code's match a calculation with all the electrons."}, "notes": ["A Bader charge is not an oxidation state: in a salt it's usually smaller, and in an alloy it also counts how the atoms share the space.", "Our own script averages the atoms' charges, and gives any maximum of the density on a bond between two like atoms of a non-metal or metalloid to those atoms.", "The remaining notes are on the crystal's structure and ground state.", "The gap of a halide in r²SCAN is typically 25 to 35% too narrow, by our tests."], "values": {"mean_charges_e": {"Rb": 0.9, "Ti": 2.43, "Cl": -0.69, "F": -0.71}, "mean_basin_volumes_Å3": {"Rb": 26.6, "Ti": 7.0, "Cl": 31.8, "F": 16.7}}, "structure": {"cell": {"a": 12.087, "b": 6.173, "c": 5.116, "beta": 93.04}, "sites": [["Rb", "4i", 0.3612, 0, 0.346], ["Ti", "2a", 0, 0, 0], ["Cl", "4i", 0.1817, 0, 0.8263], ["F", "8j", 0.0461, 0.2165, 0.2323]], "relaxed_in": "r²SCAN", "starting_structure": "a calculated one from the Alexandria database"}, "ground_state": {"method": "r²SCAN", "program": "our DFT code", "energy_above_hull_meV_per_atom": 29, "magnetic_order": "none"}, "run_times": {"this_property": ["Our DFT code, r²SCAN single point with Bader charges (9 atoms, 192 k-points): 12 s on 4 vCPUs (Intel Xeon)."]}}